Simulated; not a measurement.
{"material": "amorphous Co₅₉Fe₃₀P₁₁", "nominal_atomic_percent": {"Co": 59.0, "Fe": 30.0, "P": 11.0}, "how_its_cells_were_made": "The learned potential PET-OMat-S 1.0 cooled 4 melts of about 100 atoms (starting temperature 1600 to 1800 K) at 17 to 20 K/ps, with its pressure corrected to DFT's, to 45% of their starting temperature, and then to 300 K in a few ps. VASP, in r²SCAN at one k-point, with collinear spin from a ferromagnetic start, then relaxed each glass's atoms and volume at 0 K. So fast a quench leaves more disorder than a real glass has, and the composition may really crystallise or unmix.", "cell": "Number 4 of 4. One cell's values scatter about the glass's.", "atoms_in_the_cell": {"Co": 59, "Fe": 30, "P": 11}, "structure": {"method": "A learned potential's quench, relaxed in r²SCAN by VASP.", "cubic_cell_side_angstrom": 10.42, "positions_angstrom": {"Co": [[4.85, 6.31, 4.32], [9.34, 6.76, 5.5], [2.91, 1.8, 1.07], [5.75, 1.0, 8.37], [1.98, 5.84, 8.19], [8.18, 9.13, 1.58], [1.73, 8.81, 4.4], [1.3, 3.66, 1.08], [0.02, 9.43, 2.62], [7.06, 0.98, 1.75], [6.78, 2.57, 10.36], [5.79, 9.2, 1.51], [10.24, 10.3, 8.63], [5.54, 6.84, 6.79], [7.12, 8.1, 8.48], [2.24, 3.38, 9.14], [2.61, 7.6, 10.27], [7.82, 4.76, 0.27], [5.54, 4.17, 3.61], [5.69, 0.36, 5.84], [5.17, 2.62, 1.92], [2.6, 6.44, 3.97], [8.94, 0.87, 3.09], [9.37, 8.33, 7.3], [2.32, 0.03, 2.76], [4.38, 6.82, 1.77], [4.07, 8.7, 3.35], [1.57, 2.5, 5.49], [1.76, 1.34, 7.51], [8.57, 1.72, 8.8], [8.88, 6.45, 9.52], [9.14, 5.0, 3.83], [10.04, 3.88, 9.63], [9.44, 0.22, 0.48], [0.68, 0.7, 4.33], [8.76, 4.53, 6.21], [5.13, 0.82, 0.4], [6.45, 5.71, 8.88], [9.65, 5.28, 1.57], [6.67, 1.82, 4.01], [2.05, 8.19, 2.14], [0.82, 5.68, 10.12], [6.09, 3.27, 8.2], [8.18, 4.17, 8.4], [1.21, 7.32, 6.19], [0.63, 1.43, 1.94], [7.54, 3.43, 2.31], [7.11, 6.01, 4.94], [9.78, 0.8, 6.48], [6.93, 9.71, 3.62], [7.01, 5.77, 2.46], [3.37, 4.14, 4.86], [3.58, 9.59, 0.99], [1.31, 9.91, 0.5], [3.16, 5.19, 0.03], [1.74, 6.01, 1.76], [4.46, 3.03, 9.91], [9.76, 2.78, 4.91], [3.35, 6.01, 6.26]], "Fe": [[1.18, 4.25, 3.45], [3.19, 7.86, 7.91], [9.01, 2.45, 0.7], [0.66, 7.89, 8.9], [3.35, 1.05, 9.35], [9.71, 9.09, 4.94], [0.8, 5.01, 5.62], [7.8, 10.24, 7.44], [6.92, 7.28, 0.54], [3.07, 0.36, 5.09], [8.49, 7.53, 3.25], [4.73, 0.54, 3.01], [5.56, 4.43, 6.16], [5.57, 4.75, 0.8], [3.51, 4.49, 2.33], [1.27, 9.6, 6.62], [4.28, 4.93, 8.29], [10.34, 2.99, 7.42], [4.92, 9.04, 9.52], [7.14, 10.25, 9.97], [0.75, 1.72, 9.87], [10.15, 5.76, 7.72], [7.59, 2.32, 6.6], [3.7, 10.23, 7.36], [4.09, 2.37, 7.1], [7.26, 8.38, 5.66], [10.26, 7.62, 1.0], [2.75, 2.31, 3.37], [0.33, 6.89, 3.6], [3.76, 8.32, 5.64]], "P": [[8.0, 0.44, 5.16], [9.78, 3.11, 2.71], [6.15, 7.7, 3.17], [7.8, 6.4, 7.2], [4.65, 2.2, 4.8], [7.45, 3.78, 4.64], [4.75, 6.74, 9.92], [2.07, 9.69, 8.87], [5.56, 9.04, 7.24], [8.89, 8.69, 9.68], [2.39, 3.96, 7.0]]}}, "density": {"method": "The volume that VASP's r²SCAN gave after the learned potential's quench.", "known_error": "Against 31 measured amorphous metals it was 3% high on average, and its root-mean-square error in a change was 9%.", "g_per_cm3": 8.06}}